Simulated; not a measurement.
{"formula": "Li6CuB4O10", "space_group": "P-1", "property": "phonon spectrum", "method": {"name": "harmonic phonons by finite displacements in r²SCAN", "program": "The DFT code for the forces and phonopy 4.13 for the interpolation, with our own scripts for the force constants and sums", "known_error": "In our tests of r²SCAN on magnetic insulators, mostly with a U, the highest optical frequency at Γ, without any longitudinal shift, was typically 1% from the measured one and at worst 35% (17 crystals), and the entropy, which lacks the spins' part, up to 22% too low (4)."}, "notes": ["The force constants are from frozen waves at 12 distinct wavevectors, on a superlattice that is at least 13 Å across.", "The LO–TO splitting is from Born charges and ε∞ found by perturbation theory with PBEsol+U, on the crystal as relaxed in PBEsol+U, with a U of 7 eV on Cu, so the longitudinal modes and the highest frequency are less sure than the rest.", "The optical frequencies at Γ are without the shift of the longitudinal modes.", "The sums over the modes are given whether or not the crystal survives to each temperature, and leave out anharmonicity, thermal expansion and the spins' part.", "An instability between the calculated wavevectors could be missed, as could a weak one to a uniform strain.", "The Debye temperature is that of a Debye spectrum with the same mean frequency, and can lie far from the usual one, which rests on the sound waves.", "The dispersion's lines are in the reciprocal axes of the conventional cell, and run from Γ up to the wave that doubles the primitive cell. A point with * is interpolated, which is least sure for the lowest branches, and can make a real mode imaginary. At ζ = 0 the longitudinal modes have their shift for that direction.", "Wavevectors q are in the reciprocal axes of the conventional cell.", "The remaining notes are on the crystal's structure and ground state.", "r²SCAN can choose the wrong magnetic order, or give one to a crystal that really has none."], "caution": "The crystal's structure or ground state is in some doubt; see the notes after the results.", "values": {"has_imaginary_modes": false, "highest_frequency_cm-1": 1543, "optical_frequencies_at_gamma_cm-1": [89, 98, 108, 126, 144, 159, 176, 178, 180, 213, 220, 233, 238, 246, 272, 273, 286, 315, 323, 329, 340, 341, 369, 377, 391, 409, 420, 434, 454, 461, 493, 495, 498, 506, 512, 529, 533, 560, 571, 588, 661, 663, 680, 684, 690, 691, 713, 718, 846, 853, 1014, 1023, 1162, 1170, 1304, 1320, 1369, 1379, 1453, 1518], "highest_longitudinal_frequency_at_gamma_cm-1": 1539, "frequencies_at_zone_boundary_cm-1": {"q = (0, 0, 1/2)": [47, 51, 82, 84, 124, 126, 126, 140, 156, 162, 181, 192, 196, 212, 238, 240, 250, 254, 295, 296, 313, 319, 322, 346, 357, 366, 378, 389, 410, 418, 431, 444, 480, 491, 492, 504, 515, 520, 524, 558, 564, 586, 620, 659, 667, 681, 685, 689, 692, 716, 717, 846, 856, 1014, 1023, 1164, 1174, 1303, 1320, 1401, 1415, 1520, 1525], "q = (0, 1/2, 1/2)": [53, 84, 92, 93, 109, 128, 140, 148, 166, 168, 194, 204, 215, 220, 230, 237, 246, 256, 270, 283, 310, 313, 332, 340, 363, 373, 385, 397, 410, 417, 436, 439, 449, 475, 481, 493, 507, 509, 517, 555, 561, 602, 634, 655, 676, 682, 688, 689, 693, 719, 727, 850, 852, 1014, 1020, 1204, 1206, 1298, 1314, 1380, 1435, 1452, 1536], "q = (0, 1/2, 0)": [62, 67, 79, 90, 105, 122, 132, 140, 147, 176, 190, 191, 203, 229, 238, 245, 256, 256, 272, 292, 310, 325, 335, 356, 365, 373, 385, 391, 406, 422, 431, 442, 447, 470, 487, 494, 496, 506, 530, 556, 556, 595, 633, 663, 676, 685, 686, 689, 692, 719, 728, 849, 854, 1012, 1022, 1182, 1239, 1307, 1319, 1361, 1396, 1464, 1533], "q = (1/2, 0, 0)": [87, 126, 131, 148, 164, 173, 187, 193, 197, 218, 237, 239, 246, 260, 271, 281, 282, 293, 306, 312, 315, 327, 331, 338, 362, 364, 381, 399, 418, 437, 455, 459, 474, 478, 489, 496, 508, 512, 528, 547, 553, 577, 589, 638, 659, 684, 696, 733, 738, 758, 760, 842, 845, 1012, 1018, 1149, 1150, 1277, 1282, 1345, 1365, 1409, 1431], "q = (1/2, 1/2, 1/2)": [91, 107, 110, 144, 148, 174, 182, 184, 190, 231, 233, 245, 252, 265, 272, 275, 283, 305, 305, 310, 313, 326, 337, 350, 351, 361, 372, 407, 415, 446, 447, 459, 471, 484, 485, 501, 511, 524, 534, 545, 562, 568, 576, 644, 659, 686, 690, 733, 733, 758, 759, 836, 849, 1010, 1019, 1151, 1153, 1269, 1289, 1349, 1363, 1414, 1424], "q = (1/2, 0, 1/2)": [91, 115, 127, 133, 157, 180, 183, 192, 210, 225, 230, 242, 242, 258, 276, 278, 292, 301, 304, 309, 318, 322, 333, 346, 360, 368, 371, 408, 412, 442, 451, 457, 467, 479, 481, 501, 506, 521, 527, 540, 555, 584, 588, 635, 662, 688, 693, 735, 735, 758, 760, 836, 851, 1010, 1020, 1145, 1154, 1273, 1286, 1349, 1364, 1409, 1430], "q = (1/2, 1/2, 0)": [95, 112, 139, 142, 152, 164, 186, 189, 205, 209, 215, 229, 260, 266, 267, 276, 282, 293, 314, 317, 321, 327, 339, 343, 351, 363, 371, 399, 424, 442, 452, 462, 463, 483, 492, 497, 514, 522, 527, 549, 564, 566, 581, 646, 659, 686, 688, 732, 734, 757, 760, 841, 844, 1010, 1019, 1150, 1154, 1272, 1285, 1354, 1361, 1413, 1424]}, "dispersion_cm-1": {"(ζ, 0, 0)": {"ζ = 0": [0, 0, 0, 90, 98, 108, 126, 151, 164, 176, 178, 181, 214, 220, 234, 238, 246, 272, 273, 286, 315, 329, 340, 341, 351, 371, 377, 392, 409, 420, 454, 455, 470, 493, 495, 499, 512, 522, 529, 534, 562, 576, 588, 661, 663, 684, 685, 691, 698, 718, 756, 847, 853, 1014, 1024, 1162, 1179, 1310, 1320, 1370, 1379, 1458, 1518], "ζ = 1/4*": [70, 79, 102, 126, 138, 151, 167, 168, 186, 208, 214, 217, 222, 232, 259, 262, 267, 281, 290, 297, 312, 327, 340, 351, 354, 362, 380, 389, 407, 429, 456, 456, 471, 485, 493, 496, 517, 520, 522, 540, 561, 570, 584, 647, 661, 686, 695, 714, 721, 741, 761, 843, 849, 1013, 1020, 1154, 1166, 1293, 1300, 1356, 1371, 1431, 1470], "ζ = 1/2": [87, 126, 131, 148, 164, 173, 187, 193, 197, 218, 237, 239, 246, 260, 271, 281, 282, 293, 306, 312, 315, 327, 331, 338, 362, 364, 381, 399, 418, 437, 455, 459, 474, 478, 489, 496, 508, 512, 528, 547, 553, 577, 589, 638, 659, 684, 696, 733, 738, 758, 760, 842, 845, 1012, 1018, 1149, 1150, 1277, 1282, 1345, 1365, 1409, 1431]}, "(0, ζ, 0)": {"ζ = 0": [0, 0, 0, 91, 98, 108, 126, 145, 163, 176, 178, 187, 213, 220, 234, 238, 247, 272, 286, 288, 315, 325, 329, 341, 341, 377, 389, 398, 409, 420, 434, 454, 466, 493, 495, 500, 512, 512, 529, 548, 567, 588, 602, 661, 670, 684, 685, 691, 695, 718, 721, 846, 853, 1014, 1025, 1162, 1237, 1310, 1320, 1371, 1379, 1488, 1518], "ζ = 1/4*": [33, 52, 81, 93, 99, 115, 124, 139, 160, 171, 182, 195, 207, 221, 235, 242, 245, 266, 268, 295, 316, 323, 329, 348, 362, 368, 391, 398, 408, 422, 433, 453, 465, 475, 483, 492, 508, 509, 524, 553, 562, 591, 627, 656, 674, 685, 686, 690, 694, 718, 726, 847, 854, 1013, 1023, 1172, 1238, 1308, 1319, 1364, 1390, 1475, 1527], "ζ = 1/2": [62, 67, 79, 90, 105, 122, 132, 140, 147, 176, 190, 191, 203, 229, 238, 245, 256, 256, 272, 292, 310, 325, 335, 356, 365, 373, 385, 391, 406, 422, 431, 442, 447, 470, 487, 494, 496, 506, 530, 556, 556, 595, 633, 663, 676, 685, 686, 689, 692, 719, 728, 849, 854, 1012, 1022, 1182, 1239, 1307, 1319, 1361, 1396, 1464, 1533]}, "(0, 0, ζ)": {"ζ = 0": [0, 0, 0, 90, 98, 108, 126, 144, 161, 176, 178, 187, 213, 220, 234, 238, 246, 272, 286, 292, 318, 325, 329, 341, 358, 371, 377, 395, 409, 420, 434, 454, 462, 493, 495, 498, 512, 513, 529, 540, 570, 588, 624, 661, 664, 680, 684, 691, 691, 714, 718, 850, 853, 1014, 1024, 1162, 1178, 1305, 1320, 1379, 1432, 1517, 1518], "ζ = 1/4*": [24, 43, 73, 85, 99, 119, 127, 144, 153, 162, 178, 190, 205, 232, 237, 242, 247, 259, 285, 294, 312, 322, 326, 347, 362, 365, 380, 389, 410, 419, 433, 447, 473, 492, 494, 501, 514, 517, 527, 544, 572, 585, 622, 660, 665, 681, 684, 690, 692, 715, 718, 848, 855, 1014, 1024, 1163, 1176, 1304, 1320, 1388, 1426, 1518, 1522], "ζ = 1/2": [47, 51, 82, 84, 124, 126, 126, 140, 156, 162, 181, 192, 196, 212, 238, 240, 250, 254, 295, 296, 313, 319, 322, 346, 357, 366, 378, 389, 410, 418, 431, 444, 480, 491, 492, 504, 515, 520, 524, 558, 564, 586, 620, 659, 667, 681, 685, 689, 692, 716, 717, 846, 856, 1014, 1023, 1164, 1174, 1303, 1320, 1401, 1415, 1520, 1525]}}, "density_of_states": {"bin_width_cm-1": 100, "percent_of_modes": [3, 12, 15, 14, 12, 11, 8, 6, 3, 0, 3, 3, 2, 4, 3, 1]}, "mean_frequency_cm-1": 542, "mean_frequency_by_element_cm-1": {"Li": 414, "Cu": 211, "B": 905, "O": 508}, "debye_temperature_of_the_mean_frequency_K": 1041, "widest_gap_cm-1": 153, "branch_groups": [{"branches": 51, "range_cm-1": [0, 766], "kinetic_energy_percent": {"O": 47, "Li": 35, "B": 12}}, {"branches": 2, "range_cm-1": [836, 856], "kinetic_energy_percent": {"O": 82, "B": 15}}, {"branches": 2, "range_cm-1": [1009, 1025], "kinetic_energy_percent": {"O": 98}}, {"branches": 2, "range_cm-1": [1145, 1241], "kinetic_energy_percent": {"B": 59, "O": 40}}, {"branches": 2, "range_cm-1": [1269, 1320], "kinetic_energy_percent": {"B": 70, "O": 30}}, {"branches": 4, "range_cm-1": [1345, 1543], "kinetic_energy_percent": {"B": 73, "O": 27}}], "zero_point_energy_meV_per_atom": 100.9, "vibrational_free_energy_meV_per_atom": {"50 K": 101, "100 K": 100, "200 K": 94, "298 K": 83, "600 K": 18, "1000 K": -118}, "vibrational_entropy_J_per_K_mol_atoms": {"50 K": 0.6, "100 K": 2.8, "200 K": 8.4, "298 K": 13.8, "600 K": 26.7, "1000 K": 38.1}, "isochoric_heat_capacity_J_per_K_mol_atoms": {"50 K": 1.6, "100 K": 5.1, "200 K": 11.4, "298 K": 15.5, "600 K": 21.0, "1000 K": 23.3}, "isochoric_specific_heat_at_298_K_J_per_g_K": 1.05, "mean_on_site_force_constant_N_per_m": {"Li": 78, "Cu": 235, "B": 643, "O": 361}, "rms_displacement_along_one_axis_at_298_K_Å": {"Li": 0.116, "Cu": 0.09, "B": 0.086, "O": 0.101}, "rms_displacement_along_one_axis_at_0_K_Å": {"Li": 0.083, "Cu": 0.043, "B": 0.054, "O": 0.06}, "rms_displacement_by_axis_at_298_K_Å": {"Li": {"a": 0.122, "b": 0.115, "c": 0.109}, "Cu": {"a": 0.109, "b": 0.089, "c": 0.072}, "B": {"a": 0.1, "b": 0.083, "c": 0.075}, "O": {"a": 0.126, "b": 0.093, "c": 0.08}}}, "structure": {"cell": {"a": 3.285, "b": 6.686, "c": 9.246, "alpha": 78.58, "beta": 90.11, "gamma": 86.31}, "sites": [["Li", "2i", 0.0285, 0.4798, 0.3555], ["Li", "2i", 0.4316, 0.7903, 0.531], ["Li", "2i", 0.4805, 0.6531, 0.1245], ["Cu", "1a", 0, 0, 0], ["B", "2i", 0.1275, 0.1483, 0.6852], ["B", "2i", 0.3769, 0.7771, 0.7886], ["O", "2i", 0.031, 0.2014, 0.816], ["O", "2i", 0.0561, 0.2806, 0.5546], ["O", "2i", 0.328, 0.959, 0.6761], ["O", "2i", 0.3225, 0.7851, 0.9311], ["O", "2i", 0.4707, 0.6066, 0.7326]], "relaxed_in": "r²SCAN", "starting_structure": "a calculated one from the Materials Project"}, "ground_state": {"method": "r²SCAN", "program": "dft", "energy_above_hull_meV_per_atom": 11, "magnetic_order": "ferromagnetic", "kind_of_order_is_decided_in_this_method": false}, "notes_on_the_results": {"notes": ["The zone's boundary is listed only where a wave doubles the cell. The softest mode there has 67% of its kinetic energy on O, 19% on Li and 14% on B, and moves the atoms mostly along a.", "The forces are those of its calculated ferromagnetic order at 0 K.", "The remaining notes are on the crystal's structure and ground state.", "The magnetic order is undecided, since the lowest states are too close to rank with confidence.", "Without a U, the gap in r²SCAN of a compound with moments on an open d shell can be several times too narrow."]}, "run_times": {"this_property": ["r²SCAN single point, 426 runs (spin-polarised): from 12 s (21 atoms, 128 k-points) to 3.5 min (84 atoms, 32 k-points) on 16 vCPUs, summing to 6.7 h.", "PBEsol+U single point, 4 runs (21 atoms, spin-polarised): from 11 s (30 k-points, light settings) to 19 s (48 k-points) on 4 vCPUs (AMD EPYC), summing to 58 s.", "PBEsol+U single point (21 atoms, 200 k-points, spin-polarised): 19 s on 16 vCPUs (AMD EPYC).", "PBEsol+U search for the lowest filling of the orbitals, 2 runs (21 atoms, 20 k-points, spin-polarised, light settings): 11 to 14 s each on 4 vCPUs (AMD EPYC).", "PBEsol+U relaxation (21 atoms, 48 k-points, spin-polarised, 6 steps): 16 s on 16 vCPUs (AMD EPYC).", "PBEsol+U single point with band energies, 2 runs (21 atoms, 200 k-points, spin-polarised): 18 s (bands at 180 k-points) and 19 s (bands at 77 k-points) on 16 vCPUs (AMD EPYC).", "PBEsol+U DFPT permittivity and Born charges with their ground state (21 atoms, 96 k-points, further k-points of its own for the field's response, spin-polarised): 38 s on 16 vCPUs (AMD EPYC).", "phonopy, phonon spectrum and thermal properties from given force constants (21 atoms): 13 s on 4 vCPUs (Intel Xeon).", "phonopy, phonon density of states from given force constants (21 atoms): 6 s on 4 vCPUs (Intel Xeon).", "phonopy, phonon dispersion from given force constants (21 atoms): 1 s on 4 vCPUs (Intel Xeon).", "Together these used 108 vCPU-hours."]}}